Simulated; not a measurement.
{"formula": "SrCaNi2", "space_group": "Amm2", "property": "Bader charges", "method": {"name": "r²SCAN, with Bader's analysis of the density", "program": "our DFT code", "known_error": "In our tests on over 100 crystals, our DFT code's and VASP's mean charges of an element differed by 0.01 e in the median, and by about 0.3 e at most, in perchlorates, where our DFT code's match a calculation with all the electrons."}, "notes": ["A Bader charge is not an oxidation state: in a salt it's usually smaller, and in an alloy it also counts how the atoms share the space.", "Our own script averages the atoms' charges, and gives any maximum of the density on a bond between two like atoms of a non-metal or metalloid to those atoms.", "Electrons between the atoms, as in an electride, count as an atom's unless the density has a maximum there."], "structure": {"cell": {"a": 4.115, "b": 4.355, "c": 10.686}, "sites": [["Sr", "2a", 0, 0, 0], ["Ca", "2b", 0.5, 0, 0.2825], ["Ni", "2a", 0, 0, 0.6956], ["Ni", "2b", 0.5, 0, 0.6115]], "relaxed_in": "r²SCAN", "starting_structure": "a calculated one from the Alexandria database"}, "values": {"mean_charges_e": {"Sr": 1.21, "Ca": 1.26, "Ni": -1.23}, "mean_basin_volumes_Å3": {"Sr": 21.9, "Ca": 16.8, "Ni": 28.5}}, "ground_state": {"method": "r²SCAN", "program": "our DFT code", "energy_above_hull_meV_per_atom": 86, "magnetic_order": "none"}, "run_times": {"this_property": ["Our DFT code, r²SCAN single point with Bader charges (4 atoms, 2,160 k-points): 61 s on 4 vCPUs (AMD EPYC)."]}}